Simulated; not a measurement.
{"formula": "NbMnFeGa", "space_group": "F-43m", "property": "relaxed structure and formation energy", "method": {"name": "r²SCAN", "program": "dft", "known_error": "On magnetic metals in our tests, it missed measured formation enthalpies by 0.08 eV per atom and volumes by 2% on average. Its competing phases and elements may have used any of our builds. Put on one zero, their energies agreed within 0.13 meV per atom in nine of ten, but about one magnetic run in fifty ended in another state."}, "notes": ["A learned potential took the relaxation's first steps, and DFT finished it. No distortion of lower symmetry was looked for, except any that an order of spins or orbitals brings, so the crystal may be unstable against one.", "The hull is built from a list of measured and predicted phases of these elements, in the same method. Most of those were relaxed by a learned potential and then loosely by DFT, which in a few left the potential's cell as it was.", "In our tests the cohesive energies of 22 transition metals missed by 0.4 eV per atom on average, and a compound carries its elements' errors in proportion.", "The states at the Fermi level are averaged over about 0.1 eV.", "Our list of phases has no other structure of this formula, so none was compared.", "r²SCAN puts the magnetic metals Cr, Fe and Co too low in energy beside many of their compounds, so one that has been made can seem unstable, most of all where that element is among its competing phases. In our tests, the formation energies of CoSb, Co₂P, Zr₂Co, HfCo₂, FeGe, FeSi and Cr₃Si lay about 0.1 to 0.2 eV per atom above measured ones, but those of Pt's alloys with Cr or Fe (CrPt₃, FePt, FePt₃ and Fe₃Pt) lay about as far below.", "r²SCAN can give a metal moments that are too large, or that the real one lacks, and can choose the wrong order."], "structure": {"cell": {"a": 6.123}, "sites": [["Nb", "4a", 0, 0, 0], ["Mn", "4c", 0.25, 0.25, 0.25], ["Fe", "4d", 0.75, 0.75, 0.75], ["Ga", "4b", 0.5, 0.5, 0.5]], "relaxed_in": "r²SCAN", "before_relaxation": {"source": "a calculated one from the Open Quantum Materials Database", "space_group": "F-43m", "cell": {"a": 5.958}, "sites": [["Nb", "4a", 0, 0, 0], ["Mn", "4c", 0.25, 0.25, 0.25], ["Fe", "4d", 0.75, 0.75, 0.75], ["Ga", "4b", 0.5, 0.5, 0.5]]}}, "values": {"formation_energy_eV_per_atom": -0.142, "energy_above_hull_meV_per_atom": 104, "cohesive_energy_eV_per_atom": 4.43, "band_gap_eV": 0.0, "states_at_fermi_level_per_eV_per_atom": 0.3, "unenhanced_sommerfeld_coefficient_mJ_per_K2_per_mol_of_atoms": 0.72, "density_g_per_cm3": 7.91, "volume_Å3_per_atom": 14.35, "magnetic_order": "ferrimagnetic", "kind_of_order_is_decided_in_this_method": true, "net_moment_μB_per_formula_unit": 5.04, "dimensions_of_bonding": 3, "is_polar": false, "nearest_neighbours_Å": {"Mn–Ga": 2.65, "Nb–Fe": 2.65, "Nb–Mn": 2.65}, "neighbours": {"Nb": "4 Fe at 2.65 Å, 4 Mn at 2.65 Å and 6 Ga at 3.06 Å", "Mn": "4 Nb at 2.65 Å, 4 Ga at 2.65 Å and 6 Fe at 3.06 Å", "Fe": "4 Nb at 2.65 Å, 4 Ga at 2.65 Å and 6 Mn at 3.06 Å", "Ga": "4 Mn at 2.65 Å, 4 Fe at 2.65 Å and 6 Nb at 3.06 Å"}, "lowest_mixture_of_other_formulas": [{"formula": "Nb3Ga2", "space_group": "P4/mbm", "share_of_atoms": 0.37, "formation_energy_eV_per_atom": -0.449, "structure_is_from": "the Materials Project"}, {"formula": "Mn3Ga", "space_group": "I4/mmm", "share_of_atoms": 0.296, "formation_energy_eV_per_atom": -0.172, "structure_is_from": "the Materials Project"}, {"formula": "Fe5Ga", "space_group": "C2/m", "share_of_atoms": 0.167, "formation_energy_eV_per_atom": -0.09, "structure_is_by_analogy": true}, {"formula": "NbMnFe4", "space_group": "F-43m", "share_of_atoms": 0.167, "formation_energy_eV_per_atom": -0.086, "structure_is_from": "Alexandria"}], "energy_above_that_mixture_meV_per_atom": 104}, "notes_on_the_results": {"notes": ["The formation energy is relative to bcc Nb, antiferromagnetic δ-Mn (lower in r²SCAN than its usual form), ferromagnetic bcc Fe and α-Ga."]}, "run_times": {"relaxation_and_ground_state": ["The learned potential PET-OMat, first guess at the structure, which DFT may not use (4 atoms): 12 s on 4 vCPUs (AMD EPYC).", "r²SCAN single point, 2 runs (4 atoms, spin-polarised): 7 s (6×6×6 k-mesh) and 9 s (8×8×8 k-mesh, light settings) on 4 vCPUs (AMD EPYC).", "r²SCAN relaxation (4 atoms, 9×9×9 k-mesh, spin-polarised, 5 steps): 14 s on 4 vCPUs (AMD EPYC).", "r²SCAN relaxation, 3 runs (spin-polarised): from 11 s (8 atoms, 392 k-points, 5 steps) to 17 s (8 atoms, 360 k-points, 7 steps) on 16 vCPUs (AMD EPYC), summing to 43 s.", "r²SCAN single point, 10 runs (spin-polarised): from 6 s (4 atoms, 8×8×8 k-mesh, light settings) to 52 s (8 atoms, 768 k-points) on 4 vCPUs (AMD EPYC), summing to 3.2 min.", "r²SCAN single point (8 atoms, 864 k-points, spin-polarised): 11 s on 16 vCPUs (AMD EPYC).", "r²SCAN single point with band energies, 2 runs (4 atoms, 15×15×15 k-mesh, spin-polarised): 23 s (bands at 132 k-points) and 23 s (bands at 26 k-points) on 4 vCPUs (AMD EPYC).", "Together these used 33 vCPU-minutes."]}}